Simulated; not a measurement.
{"material": "amorphous Hf₉₁Zr₉ oxynitride with 7% N", "nominal_atomic_percent": {"Hf": 31.03, "N": 4.61, "O": 61.29, "Zr": 3.07}, "how_its_cells_were_made": "The learned potential PET-MAD-S 1.6 cooled 6 melts of about 99 atoms (starting temperature 4300 to 4500 K) at 94 to 300 K/ps, with its pressure corrected to DFT's, to 45% of their starting temperature, and then to 300 K in a few ps. VASP, in r²SCAN+rVV10 without spin, then relaxed each glass's atoms and volume at 0 K. Springs kept the hot anions from pairing. So fast a quench leaves more disorder than a real glass has, and the composition may really crystallise or unmix.", "cell": "Number 1 of 6. One cell's values scatter about the glass's.", "atoms_in_the_cell": {"Hf": 30, "N": 4, "O": 60, "Zr": 3}, "structure": {"method": "A learned potential's quench, last relaxed in r²SCAN+rVV10 by our DFT code.", "cubic_cell_side_angstrom": 10.618, "positions_angstrom": {"Hf": [[10.58, 4.9, 1.43], [10.12, 0.22, 8.84], [9.03, 4.14, 9.39], [7.17, 4.87, 1.31], [6.31, 10.49, 2.7], [4.0, 6.73, 5.88], [3.6, 1.34, 3.12], [1.17, 5.09, 7.91], [3.47, 4.61, 0.3], [3.41, 7.35, 8.97], [9.39, 7.28, 9.21], [4.58, 7.27, 1.9], [4.53, 4.46, 3.66], [1.68, 3.76, 4.91], [6.9, 0.28, 5.71], [9.35, 6.06, 5.35], [5.33, 2.15, 0.54], [1.72, 6.82, 3.45], [9.14, 8.33, 2.08], [7.01, 1.96, 8.42], [3.71, 9.97, 5.64], [9.57, 2.86, 6.41], [0.4, 0.47, 3.89], [8.74, 1.43, 0.84], [6.69, 7.69, 4.4], [4.31, 2.92, 6.64], [3.28, 0.19, 8.9], [6.46, 5.25, 7.46], [6.49, 9.64, 9.4], [1.45, 1.9, 0.33]], "N": [[7.54, 2.92, 10.28], [4.77, 0.5, 1.61], [5.22, 0.43, 4.45], [3.55, 2.89, 4.61]], "O": [[10.49, 0.37, 0.25], [2.43, 0.13, 4.33], [5.45, 3.66, 8.24], [8.82, 5.64, 0.41], [2.8, 5.53, 4.71], [5.2, 8.48, 5.73], [3.75, 0.97, 7.04], [8.37, 1.53, 5.13], [8.52, 7.03, 3.62], [4.5, 9.13, 9.36], [7.99, 3.64, 7.57], [2.69, 8.18, 2.16], [6.19, 2.01, 6.51], [7.97, 9.89, 1.59], [7.02, 1.82, 2.02], [8.07, 0.39, 9.75], [10.29, 9.02, 8.22], [0.06, 9.42, 2.67], [0.05, 5.58, 9.57], [0.35, 6.85, 1.92], [0.8, 4.8, 3.33], [5.39, 1.0, 9.42], [8.96, 1.29, 7.61], [5.63, 8.66, 2.85], [1.65, 3.95, 0.86], [7.99, 5.8, 8.66], [10.13, 6.78, 7.21], [5.47, 4.29, 0.43], [9.51, 1.47, 2.77], [0.17, 9.95, 5.54], [2.46, 3.77, 6.9], [1.65, 1.43, 2.32], [2.44, 10.54, 0.15], [0.42, 2.17, 5.1], [9.91, 8.36, 0.25], [10.15, 2.9, 0.22], [3.38, 2.46, 10.24], [3.41, 5.58, 2.22], [2.68, 9.32, 7.47], [10.52, 3.43, 8.17], [5.01, 6.54, 3.96], [2.29, 6.75, 7.18], [8.65, 4.15, 5.04], [4.24, 6.66, 0.03], [6.52, 6.65, 1.65], [4.96, 6.62, 7.72], [6.46, 4.15, 3.18], [5.12, 4.78, 5.81], [2.69, 8.17, 5.03], [7.58, 9.51, 4.38], [0.2, 4.68, 6.03], [2.74, 5.29, 9.19], [1.76, 7.98, 9.86], [4.12, 3.07, 2.08], [0.3, 7.24, 4.81], [1.33, 1.04, 8.8], [7.61, 8.13, 9.5], [6.74, 10.23, 7.56], [7.42, 6.5, 5.96], [8.92, 4.07, 2.29]], "Zr": [[1.3, 9.03, 0.82], [0.87, 8.38, 6.51], [8.07, 2.84, 3.6]]}}, "density": {"method": "The volume that VASP's r²SCAN+rVV10 gave after the learned potential's quench.", "known_error": "It was 4% from the measured density (root mean square) in 45 oxide glasses and dense films.", "g_per_cm3": 9.22}, "thermal_conductivity": {"method": "Calculated by the harmonic theory of Allen and Feldman, in r²SCAN+rVV10 without spin, by our plane-wave PAW DFT code. That relaxed the cell's atoms again at its volume, to 0.003 eV/Å, and found its force constants by perturbation theory, at 500 eV and Γ. They were interpolated to 4×4×4 wavevectors, with the long-ranged forces of the Born charges. A mode's diffusivity sums its couplings to the others by the heat flux, and we gave that sum's delta function a Gaussian's standard deviation of 1.2 meV, which is four spacings of the lower half of the modes. The modes have Bose–Einstein statistics, and the structure is frozen at every temperature. Anharmonicity, the long free paths of sound waves, any electrons' heat and a film's interfaces are left out.", "known_error": "It usually reads low, and it failed its check on films. For about 55 bulk oxide glasses at room temperature, it gave a median 0.8 of the measured value, and 0.65 to 1.1 for eight in ten. About a quarter of those were measured as diffusivities, which we multiplied by our own heat capacities. For 19 oxide and nitride films the median was 0.8 too, but that range was 0.5 to 1.6, and it predicted the changes between one laboratory's films no better than assuming none. In–Zn and In–Ga–Zn oxides read 0.45 to 0.75, and no oxide of Hf or Zr could be checked. Other temperatures are nearly unchecked, and the cold values can be much lower still, as Si₃N₄'s was at 100 K.", "at_300_k_w_per_m_k": 0.864, "along_x_y_and_z_at_300_k_w_per_m_k": [0.892, 0.835, 0.866], "by_temperature_w_per_m_k": {"100 K": 0.422, "150 K": 0.584, "200 K": 0.709, "250 K": 0.799, "300 K": 0.864, "400 K": 0.945, "500 K": 0.99, "600 K": 1.02}}, "dielectric_response": {"method": "Perturbation theory in r²SCAN+rVV10 by our DFT code, on a shifted 2×2×2 mesh, with the ions' part from the harmonic modes at Γ. One soft mode can dominate that part in a cell.", "known_error": "These weren't themselves checked against measurements. In 356 oxide cells both constants were a median 2% above those of a method in VASP, whose static constant erred by about 25% against measured oxides. That one was 1.6 to 1.8 times too high for five of nine films with much La or Zr, and only 0.4 to 0.6 of the four highest measured constants, those of Nb₂O₅, SrTa₂O₆, LaLuO₃ and a bismuth borate.", "electronic_dielectric_constant": 4.64, "static_dielectric_constant": 21.8, "mean_born_charges_e": {"Hf": 5.0, "N": -2.98, "O": -2.56, "Zr": 5.13}}, "notes_on_the_results": {"remarks": ["2 of the 6 melts showed Bragg peaks at first, and ended amorphous only when cooled again, faster."]}, "run_times": ["r²SCAN+rVV10 relaxation, perturbation theory with a field and Allen–Feldman sums in our DFT code (97 atoms): 842 s on 16 vCPUs (AMD EPYC)."]}